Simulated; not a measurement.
{"formula": "KInBr3", "space_group": "P-3", "property": "effective masses", "method": {"name": "r²SCAN+rVV10 without spin–orbit coupling or phonons, as the bare bands' conductivity masses, averaged over each edge's carriers at 300 K", "program": "The DFT code and BoltzTraP2 26.3.1", "known_error": "In our tests against HSE06 with spin–orbit coupling, r²SCAN's mean masses were 8% off for the electrons of 12 semiconductors and 13% off for the holes of nine, which were mostly too light."}, "notes": ["A carrier's mass is the harmonic mean over directions.", "The distance to the next band is the least at one k-point, among the states within 0.1 eV of the edge.", "The remaining notes are on the crystal's structure and ground state.", "The gap of a halide in r²SCAN+rVV10 is typically 25 to 35% too narrow, by our tests."], "values": {"electron_mass_mₑ": 0.91, "electron_masses_by_direction_mₑ": {"in the ab plane": 1.3, "along c": 0.56}, "electron_density_of_states_mass_mₑ": 0.92, "effective_density_of_conduction_states_at_300_K_per_cm3": 2.2e+19, "conduction_bottom_at": "A", "distance_to_the_next_conduction_band_eV": 0.6, "hole_mass_mₑ": 3.0, "hole_masses_by_direction_mₑ": {"in the ab plane": 2.2, "along c": 10}, "hole_density_of_states_mass_mₑ": 3.2, "effective_density_of_valence_states_at_300_K_per_cm3": 1.4e+20, "valence_top_at": "Γ", "distance_to_the_next_valence_band_eV": 0.03}, "structure": {"cell": {"a": 8.469, "c": 10.733}, "sites": [["K", "2c", 0, 0, 0.2379], ["K", "2d", "1/3", "2/3", 0.3714], ["In", "2d", "1/3", "2/3", 0.7428], ["In", "2d", "1/3", "2/3", 0.997], ["Br", "6g", 0.086, 0.3898, 0.1243], ["Br", "6g", 0.0956, 0.3811, 0.6193]], "relaxed_in": "r²SCAN+rVV10", "starting_structure": "a calculated one from the Materials Project"}, "ground_state": {"method": "r²SCAN+rVV10", "program": "dft", "energy_above_hull_meV_per_atom": 0, "magnetic_order": "none"}, "run_times": {"this_property": ["r²SCAN+rVV10 single point with band energies, 5 runs (20 atoms, 18 k-points): from 11 s (bands at 17 k-points) to 43 s (bands at 320 k-points) on 16 vCPUs (AMD EPYC), summing to 2.4 min.", "BoltzTraP2, band interpolation and Boltzmann transport (20 atoms, 4 bands, 255 irreducible k-points): 3 s on 4 vCPUs (AMD EPYC).", "Together these used 39 vCPU-minutes."]}}